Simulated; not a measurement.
{"formula": "BaLaAuSeS2", "space_group": "Cmcm", "property": "band gap under pressure", "method": {"name": "r²SCAN+rVV10, from cells of slightly less and more volume with the shape and atoms relaxed, at 0 K", "program": "dft", "known_error": "In our tests of r²SCAN on nine mostly stiff crystals without moments, the gap's dE/d ln V was on average 1.0 eV from the measured one and its dE/dP 7 meV per GPa, though a soft crystal's error per GPa can be many times that."}, "notes": ["The slopes leave out spin–orbit coupling, which can change them.", "The remaining notes are on the crystal's structure and ground state.", "The gap in r²SCAN+rVV10 is typically 20 to 30% too narrow, by our tests."], "caution": "Some of these results are doubtful; see the notes after them.", "structure": {"cell": {"a": 4.231, "b": 13.939, "c": 10.941}, "sites": [["Ba", "4c", 0, 0.2414, 0.25], ["La", "4a", 0, 0, 0], ["Au", "4c", 0, 0.5334, 0.25], ["Se", "4c", 0, 0.9139, 0.25], ["S", "8f", 0, 0.3636, 0.5637]], "relaxed_in": "r²SCAN+rVV10", "starting_structure": "a calculated one from the Open Quantum Materials Database"}, "values": {"gap_slope_with_pressure_meV_per_GPa": 6.0, "gap_slope_with_log_volume_eV": -0.29, "least_direct_gap_slope_with_log_volume_eV": null, "hydrostatic_bulk_modulus_GPa": 48.1}, "ground_state": {"method": "r²SCAN+rVV10", "program": "dft", "energy_above_hull_meV_per_atom": 44, "band_gap_eV": 1.96, "band_gap_with_spin_orbit_eV": 1.94, "magnetic_order": "none"}, "notes_on_the_results": {"notes": ["With 2% less and more volume (steps of 0.02 in ln V), and the shape and atoms relaxed, the pressure changes by +1.01 and −0.91 GPa, which is a bulk modulus of 48.1 GPa. Each 1% of volume changes a by 0.21%, b by 0.43% and c by 0.37%.", "The r²SCAN+rVV10 gap changes by +3 meV when squeezed and by −8 meV when stretched, so dE/d ln V is −0.29 eV and dE/dP is 6.0 meV per GPa. The two sides differ, so that slope is rough.", "The least direct gap changes by +18 meV when squeezed and by −33 meV when stretched. Those make no single slope. The squeezed side alone gives a dE/d ln V of −0.92 eV and the stretched side −1.63, and neither counts as a result.", "In this method a strain lowers the structure's energy, so it is mechanically unstable, and these results are for it with its symmetry kept.", "A slope of under 1 eV in the volume is within the method's error, so even its sign is unsure."]}, "run_times": {"this_property": ["r²SCAN+rVV10 relaxation in a fixed cell, 6 runs (12 atoms, 144 k-points): from 14 s (3 steps) to 25 s (5 steps) on 16 vCPUs (AMD EPYC), summing to 1.9 min.", "r²SCAN+rVV10 single point with band energies, 3 runs (12 atoms, bands at 55 k-points): from 12 s (48 k-points) to 13 s (40 k-points) on 16 vCPUs (AMD EPYC), summing to 38 s.", "Together these used 40 vCPU-minutes."]}}